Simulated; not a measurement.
{"formula": "BaSe", "space_group": "Fm-3m", "property": "point defect", "of": {"defect": "Y on Ba's site"}, "method": {"name": "r²SCAN+rVV10 supercell at one k-point, searched from several starting structures in PBEsol, corrected for its size, and set against HSE06's band edges", "program": "VASP 6.6.1, with our DFT code for the band edges and the permittivity, and pydefect 0.10.1 for the correction", "known_error": "Twenty donors' levels were 0.15 eV from measured ones on average, but the seven deeper than 0.1 eV were 0.4 off and the worst 1.4; formation energies were 0.5 eV off for Schottky and Frenkel pairs, nearly all in halides, and a like calculation of neutral oxygen vacancies was 0.8 eV off."}, "notes": ["Charges from +1 to −1 were calculated, in a supercell of 54 atoms whose images lie 14.0 Å apart. There, at one mean-value k-point, away from Γ, VASP relaxed nine defect structures with PBEsol, and then, with r²SCAN+rVV10, the best at each charge that the defect held. A relaxation stops, often at its first step in the second functional, once it is predicted to gain under 4 meV more in the first or 8 meV in the second, and that gain is counted. One that runs out of steps may have up to 50 meV left. The size correction (after Kumagai and Oba) uses a static permittivity of 11.9.", "The remaining notes are on the crystal's structure and ground state.", "The gap in r²SCAN+rVV10 is typically 20 to 30% too narrow, by our tests."], "caution": "Some of these results are doubtful; see the notes after them.", "structure": {"cell": {"a": 6.609}, "sites": [["Ba", "4a", 0, 0, 0], ["Se", "4b", 0.5, 0.5, 0.5]], "relaxed_in": "r²SCAN+rVV10", "starting_structure": "a measured one from the Crystallography Open Database"}, "values": {"host_band_gap_eV": 2.81, "stable_charges": [1, 0], "transition_levels": [{"charges": "+1/0", "above_valence_band_eV": 2.77, "below_conduction_band_eV": 0.04, "kind": "shallow donor"}], "formation_energy_with_fermi_level_at_valence_band_top_eV": {"+1": -2.29, "0": 0.48}, "formation_energy_with_fermi_level_in_mid_gap_eV": -0.88, "growth_for_these_energies": {"favours_the_defect": "most", "chemical_potentials_from_elements_at_0_K_eV": {"Y": 0.0, "Ba": -0.71}, "in_equilibrium_with": ["solid YSe from the Materials Project"]}}, "ground_state": {"method": "r²SCAN+rVV10", "program": "our DFT code", "energy_above_hull_meV_per_atom": 0, "magnetic_order": "none"}, "notes_on_the_results": {"notes": ["Aligned by the mean electrostatic potential, HSE06's valence-band top lies 0.32 eV below r²SCAN+rVV10's, and its conduction-band bottom 0.26 eV above r²SCAN+rVV10's, whose gap is 2.23 eV with the supercell's settings. Unless it is said below, a deep level stays put while those edges move, so its depth changes by that edge's shift.", "The level (+1/0) is shallow: no deeper state of its electron was found by a search that began in PBEsol, and a hydrogen-like model with a calculated band mass of 0.4 free-electron masses binds it by roughly 0.038 eV.", "At a charge of +1, it has 6 Se at 2.98 Å, where Ba had 6 Se at 3.30 Å.", "At a charge of −1 the extra electrons spread widely from each of the search's usual starting structures that settled in PBEsol, whose conduction band lies too low. So three distorted starting structures were relaxed again at a k-point where that band lies 0.25 eV higher. None gave a settled structure with those electrons localised in the gap. A DX centre isn't ruled out.", "With the Fermi level less than 2.29 eV above the valence-band top its energy is below zero, so it would form until it had pushed the Fermi level back.", "Only the nearest neighbours are listed, so longer bonds may be left out. HSE06 often makes so wide a gap too narrow, by a few tenths of an eV or, in the widest, by over 2 eV, so levels may lie further from one edge or both than is given, and one just inside the true gap may be missed. The edges' error also passes into the formation energies of charged states, and of those with a shallow or localised carrier."]}, "run_times": {"this_property": ["Our DFT code, r²SCAN single point, 2 runs (2 atoms): 5 s (5×5×5 k-mesh) and 5 s (8×8×8 k-mesh) on 4 vCPUs (AMD EPYC).", "Our DFT code, r²SCAN single point with band energies, 4 runs (2 atoms): from 4 s (5×5×5 k-mesh, bands at 11 k-points) to 6 s (5×5×5 k-mesh, bands at 47 k-points) on 4 vCPUs (AMD EPYC), summing to 20 s.", "Our DFT code, HSE06 single point with band energies (2 atoms, 5×5×5 k-mesh, bands at 2 k-points): 10 s on 16 vCPUs (AMD EPYC).", "Our DFT code, r²SCAN DFPT Γ-point phonons, permittivity and Born charges with their ground state (2 atoms, 6×6×6 k-mesh, further k-points of its own for the field's response): 13 s on 4 vCPUs (AMD EPYC).", "pydefect, finite-size charge corrections, 8 runs: 2 to 3 s each on 4 vCPUs (AMD EPYC), summing to 22 s.", "Its runs, timed or not, include those on the perfect crystal, and any on an element, but not those behind its hull of competing phases."]}}